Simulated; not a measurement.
{"formula": "Fe3Br8", "space_group": "C2/m", "property": "refractive index and optical absorption", "method": {"name": "r²SCAN+U+rVV10 by independent particles, moved to HSE06's gap, without excitons, local fields, phonons or spin–orbit coupling", "program": "dft", "known_error": "We have no test on magnets, and in our tests on 54 other crystals with direct gaps over 1.2 eV, it missed the refractive index measured below the gap by 3% on average."}, "notes": ["In a magnet one shift for all transitions is crude, and those within an ion's own shell, which colour many such crystals, are missing. Local fields would lower the index and the absorption most for light polarised perpendicular to its chains.", "The onsets share the error of HSE06's gap. In our tests on 44 magnetic insulators of 3d metals, HSE06 missed the measured gap, mostly an edge of absorption, by 0.7 eV on average, and was usually too wide.", "The remaining notes are on the crystal's structure and ground state.", "In our tests on five chlorides and bromides, the gap in r²SCAN with a U was up to 1.5 eV too narrow.", "r²SCAN+U+rVV10 can choose the wrong magnetic order, or give one to a crystal that really has none."], "structure": {"cell": {"a": 13.246, "b": 7.871, "c": 6.277, "beta": 87.53}, "sites": [["Fe", "2a", 0, 0, 0], ["Fe", "4i", 0.1717, 0, 0.3767], ["Br", "4i", 0.1681, 0, 0.7558], ["Br", "4i", 0.3388, 0, 0.2649], ["Br", "8j", 0.0816, 0.2346, 0.2373]], "relaxed_in": "r²SCAN+U+rVV10 (U = 2.5 eV on Fe)", "starting_structure": "a calculated one from the Open Quantum Materials Database"}, "values": {"refractive_index_at_long_wavelengths": 2.05, "electronic_permittivity": 4.19, "refractive_index_at_589_nm": 2.21, "refractive_index_at_589_nm_by_polarisation": {"along b": 2.05, "at 3° from c": 2.25, "nearly perpendicular to the bc plane": 2.33}, "birefringence_at_long_wavelengths": 0.179, "birefringence_at_589_nm": 0.276, "abbe_number": null, "onset_of_direct_absorption_at_1_per_μm_eV": 2.83, "onset_above_band_gap_eV": 0.11, "onset_of_direct_absorption_at_10_per_μm_eV": 2.96, "direct_absorption_at_589_nm_per_μm": 0, "efficiency_of_an_ideal_solar_cell_0.5_μm_thick_by_direct_absorption_percent": 6.7}, "ground_state": {"method": "r²SCAN+U+rVV10", "program": "dft", "energy_above_hull_meV_per_atom": 45, "magnetic_order": "antiferromagnetic"}, "notes_on_the_results": {"notes": ["Every transition is moved up by 0.71 eV, which makes the least direct gap 2.74 eV, as in HSE06. The band gap in HSE06 is 2.72 eV, and without phonons nothing is absorbed between the two.", "The transition across r²SCAN+U+rVV10's least direct gap is weak: its Kane energy 2|p|²/m is 0.03 eV, as a mean over polarisations. No transition at that point up to 3.0 eV higher has a mean Kane energy of 1 eV.", "Some polarisation reaches 1 per μm at 2.78 eV, and at 2.88 eV all of them do, a spread of 0.09 eV. The first polarisation lies along b and the last at 46° from a, 90° apart.", "Up to 10 eV, the mean ε₂, smoothed by 0.1 eV, has peaks of 5.5 at 3.2 eV, 2.7 at 4.9 eV and 1.7 at 6.3 eV.", "The mean index rises by 0.2123 from 656 to 486 nm, for an Abbe number of 5.7, which doesn't count, since the crystal absorbs at or near those wavelengths.", "Sunlight (AM1.5G) offers 3.8 mA/cm² above the band gap of 2.72 eV, of which a film 500 nm thick on a mirror, with no reflection at its front, absorbs 3.0. With only the radiative loss of a perfect absorber with that gap, a film's efficiency would be 6.7%."]}, "run_times": {"this_property": ["HSE06 single point with band energies (22 atoms, 16 k-points, bands at 6 k-points, spin-polarised): 96 s on 32 vCPUs (AMD EPYC).", "r²SCAN+U+rVV10 single point with independent-particle optics (22 atoms, 60 k-points, 30-point k-mesh for the optics, 249 bands, k·p interpolation between the k-points, spin-polarised): 1.8 min on 16 vCPUs (AMD EPYC).", "r²SCAN+U+rVV10 single point with independent-particle optics (22 atoms, 60 k-points, 1 k-point for the optics, 72 empty bands, spin-polarised): 2.6 min on 16 vCPUs (Intel Xeon).", "Together these used 2.0 vCPU-hours."]}}